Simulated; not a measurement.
{"material": "amorphous Hf₀.₅Mg₀.₅O₁.₂₉N₀.₁₄ on 3C-SiC", "family": "amorphous insulators on silicon, germanium and other cubic channels", "design": {"channel": "3C-SiC", "host": "Mg", "guest": "Hf", "share": 0.5, "nitrogen": 0.1}, "what": "one periodic stack of amorphous Hf₀.₅Mg₀.₅O₁.₂₉N₀.₁₄ and 3C-SiC(001), with two interfaces", "formula": "Hf19Mg19C60N8O65Si70", "method": "A stack is periodic, with two abrupt interfaces on 3C-SiC(001), and has no native oxide, interlayer, hydrogen or fixed charge. Both of the channel's faces end in Si. The insulator has just enough extra anions to take the electrons of the faces' cut bonds. The insulator was melted and quenched between the faces by the learned potential PET-MAD, with every mass set to 25 u, under restraints that keep the channel whole, its back bonds free of anions, the anions apart and the film unpolarised. Then r²SCAN relaxed it for up to about eight steps at one k-point, with the channel's inner planes held, and lined up the two sides by the potentials at their atoms. The insulator's edges are medians over 6 cells of the glass alone, which PET-MAD quenched and r²SCAN relaxed. They are from PBE0 with 1/ε∞ of exact exchange, in one snapshot of PET-MAD's zero-point and 300 K vibrations. The channel's edges are HSE06's at r²SCAN's lattice, with the valence edge raised as spin–orbit coupling raises r²SCAN's. The code is our DFT code, but for the channel's lattice and spin–orbit shift and the glass's ε∞, which are VASP's.", "check_against_measurements": {"summary": "This method failed its check, against internal photoemission from one group on 12 channels and photoemission from seven groups on silicon. Between channels, a change in the insulator's conduction edge over the channel's valence edge was 0.68 eV off (root mean square), where 0.5 was allowed and predicting no change gives 0.70. A change of insulator was 0.69 eV off for electrons, against 0.64, and 0.87 for holes, against 0.92. Without silica, both were about twice as far off as predicting no change. Against internal photoemission, the conduction edges of insulators other than silica lay 0.5 eV too low on silicon, on average, and 0.5 eV too high on germanium. Barriers for holes were 0.7 eV too high on average, and Al₂O₃'s and HfO₂'s on silicon 0.9 to 2.3 eV too high. Nine of the alloy channels weren't compared, SiGe among them. The channel's gap, which the barrier for electrons subtracts, is unchecked, as are the density, the permittivity and the bonds.", "properties": {}}, "caveats": ["The potential feels no long-range field, and it sets where the ions near the interface end up, and so the interface's dipole. Melting eight pairs again in r²SCAN moved their mean barriers by up to 0.7 eV, and the standard errors leave that out.", "A stack has a gap if r²SCAN gives it over 0.3 eV at its one k-point. The others are averaged in, and the mean is unsound if they are the majority.", "By our own rule, a cell is partly crystallised if its cations' strongest Bragg peak is over half a perfect crystal's. Glassy ones have 0.15 to 0.4 of it, and some lie between.", "The hybrid's gaps of these glasses can miss those of real films by about 2 eV either way. Silica's is 9.9 eV against a measured 8.9 (Afanas'ev and Stesmans, 2000)."], "this_stack": {"electron_barrier_ev": 2.248, "hole_barrier_ev": 0.821, "r2scan_gap_at_one_k_point_ev": 1.836}, "mean_of_all_stacks": {"electron_barrier_ev": 2.402, "hole_barrier_ev": 0.667, "percent_with_a_gap": 100.0}, "partly_crystallised": false, "strongest_bragg_peak_of_the_cations": 0.253, "mean_atom_of_the_channel_faces": {"bonds_to_insulator_anions": 2.0, "bonds_to_insulator_cations": 0.05, "bonds_along_the_face": 0.0, "share_with_under_four_bonds": 0.0}, "largest_force_left_ev_angstrom": 0.842, "quench_ps": 13.8, "structure_from_learned_potential": {"lattice_angstrom": [[8.708, 4.354, 0.0], [-4.354, 8.708, 0.0], [0.0, 0.0, 28.965]], "sites_fractional": [["Si", 0.9958, 0.9967, 0.4435], ["Si", 0.2694, 0.1001, 0.4574], ["Si", 0.2062, 0.4024, 0.4489], ["Si", 0.4991, 0.5015, 0.4496], ["Si", 0.3584, 0.7953, 0.4579], ["Si", 0.7184, 0.9045, 0.4511], ["Si", 0.6367, 0.208, 0.4561], ["Si", 0.9215, 0.3068, 0.446], ["Si", 0.7906, 0.5978, 0.4479], ["Si", 0.0744, 0.6911, 0.4464], ["C", 0.2513, 0.2477, 0.4148], ["C", 0.3428, 0.9521, 0.4192], ["C", 0.4423, 0.6565, 0.4173], ["C", 0.5565, 0.3469, 0.4164], ["C", 0.6561, 0.0541, 0.4162], ["C", 0.7464, 0.7512, 0.4129], ["C", 0.8512, 0.4511, 0.4118], ["C", 0.9532, 0.1525, 0.4102], ["C", 0.0444, 0.8447, 0.4098], ["C", 0.1464, 0.5477, 0.412], ["Si", 0.1042, 0.2008, 0.3743], ["Si", 0.1995, 0.8997, 0.3756], ["Si", 0.2981, 0.6013, 0.3757], ["Si", 0.4035, 0.2962, 0.3772], ["Si", 0.4985, 0.0012, 0.379], ["Si", 0.5944, 0.7033, 0.3767], ["Si", 0.7003, 0.399, 0.3752], ["Si", 0.8001, 0.1015, 0.3746], ["Si", 0.895, 0.798, 0.3736], ["Si", 0.9994, 0.4996, 0.3738], ["C", 0.15, 0.05, 0.3382], ["C", 0.45, 0.15, 0.3382], ["C", 0.35, 0.45, 0.3382], ["C", 0.65, 0.55, 0.3382], ["C", 0.55, 0.85, 0.3382], ["C", 0.85, 0.95, 0.3382], ["C", 0.75, 0.25, 0.3382], ["C", 0.05, 0.35, 0.3382], ["C", 0.95, 0.65, 0.3382], ["C", 0.25, 0.75, 0.3382], ["Si", 0.0, 0.0, 0.3006], ["Si", 0.3, 0.1, 0.3006], ["Si", 0.2, 0.4, 0.3006], ["Si", 0.5, 0.5, 0.3006], ["Si", 0.4, 0.8, 0.3006], ["Si", 0.7, 0.9, 0.3006], ["Si", 0.6, 0.2, 0.3006], ["Si", 0.9, 0.3, 0.3006], ["Si", 0.8, 0.6, 0.3006], ["Si", 0.1, 0.7, 0.3006], ["C", 0.25, 0.25, 0.2631], ["C", 0.35, 0.95, 0.2631], ["C", 0.45, 0.65, 0.2631], ["C", 0.55, 0.35, 0.2631], ["C", 0.65, 0.05, 0.2631], ["C", 0.75, 0.75, 0.2631], ["C", 0.85, 0.45, 0.2631], ["C", 0.95, 0.15, 0.2631], ["C", 0.05, 0.85, 0.2631], ["C", 0.15, 0.55, 0.2631], ["Si", 0.1, 0.2, 0.2255], ["Si", 0.2, 0.9, 0.2255], ["Si", 0.3, 0.6, 0.2255], ["Si", 0.4, 0.3, 0.2255], ["Si", 0.5, 1.0, 0.2255], ["Si", 0.6, 0.7, 0.2255], ["Si", 0.7, 0.4, 0.2255], ["Si", 0.8, 0.1, 0.2255], ["Si", 0.9, 0.8, 0.2255], ["Si", 1.0, 0.5, 0.2255], ["C", 0.15, 0.05, 0.1879], ["C", 0.45, 0.15, 0.1879], ["C", 0.35, 0.45, 0.1879], ["C", 0.65, 0.55, 0.1879], ["C", 0.55, 0.85, 0.1879], ["C", 0.85, 0.95, 0.1879], ["C", 0.75, 0.25, 0.1879], ["C", 0.05, 0.35, 0.1879], ["C", 0.95, 0.65, 0.1879], ["C", 0.25, 0.75, 0.1879], ["Si", 0.0, 0.0, 0.1503], ["Si", 0.3, 0.1, 0.1503], ["Si", 0.2, 0.4, 0.1503], ["Si", 0.5, 0.5, 0.1503], ["Si", 0.4, 0.8, 0.1503], ["Si", 0.7, 0.9, 0.1503], ["Si", 0.6, 0.2, 0.1503], ["Si", 0.9, 0.3, 0.1503], ["Si", 0.8, 0.6, 0.1503], ["Si", 0.1, 0.7, 0.1503], ["C", 0.25, 0.25, 0.1127], ["C", 0.35, 0.95, 0.1127], ["C", 0.45, 0.65, 0.1127], ["C", 0.55, 0.35, 0.1127], ["C", 0.65, 0.05, 0.1127], ["C", 0.75, 0.75, 0.1127], ["C", 0.85, 0.45, 0.1127], ["C", 0.95, 0.15, 0.1127], ["C", 0.05, 0.85, 0.1127], ["C", 0.15, 0.55, 0.1127], ["Si", 0.0976, 0.195, 0.0729], ["Si", 0.201, 0.897, 0.0745], ["Si", 0.2993, 0.6013, 0.0754], ["Si", 0.3981, 0.3014, 0.0756], ["Si", 0.5007, 0.0036, 0.0738], ["Si", 0.5973, 0.7056, 0.0761], ["Si", 0.6985, 0.3995, 0.0756], ["Si", 0.8002, 0.0995, 0.0721], ["Si", 0.9022, 0.7977, 0.0759], ["Si", 0.0015, 0.4945, 0.0759], ["C", 0.1491, 0.0426, 0.0342], ["C", 0.4455, 0.1555, 0.0361], ["C", 0.3474, 0.4503, 0.0381], ["C", 0.6446, 0.5528, 0.0411], ["C", 0.5508, 0.8551, 0.0353], ["C", 0.8536, 0.9434, 0.0345], ["C", 0.7471, 0.2536, 0.0327], ["C", 0.0464, 0.3457, 0.0347], ["C", 0.953, 0.6444, 0.0403], ["C", 0.2523, 0.7481, 0.0368], ["Si", 0.0122, 0.9578, 0.996], ["Si", 0.3021, 0.0909, 0.9971], ["Si", 0.2013, 0.3936, 0.9999], ["Si", 0.4934, 0.5214, 0.0029], ["Si", 0.3967, 0.8116, 0.9966], ["Si", 0.7086, 0.8797, 0.998], ["Si", 0.5827, 0.2297, 0.9981], ["Si", 0.8916, 0.3244, 0.9935], ["Si", 0.7981, 0.5975, 0.0077], ["Si", 0.1049, 0.6764, 0.0007], ["Hf", 0.4031, 0.8996, 0.7399], ["O", 0.0384, 0.8466, 0.6602], ["O", 0.3251, 0.3761, 0.5752], ["O", 0.8669, 0.9512, 0.4749], ["O", 0.1365, 0.5695, 0.7968], ["Hf", 0.3327, 0.4839, 0.634], ["Hf", 0.0011, 0.8625, 0.8991], ["N", 0.0516, 0.8061, 0.9673], ["O", 0.6989, 0.936, 0.9459], ["O", 0.8309, 0.7533, 0.8814], ["O", 0.8148, 0.307, 0.6833], ["O", 0.4951, 0.3479, 0.6677], ["Mg", 0.0849, 0.1801, 0.9173], ["O", 0.1277, 0.6919, 0.8777], ["O", 0.9166, 0.2607, 0.9432], ["O", 0.6804, 0.2737, 0.8772], ["Mg", 0.242, 0.795, 0.5512], ["O", 0.3363, 0.9018, 0.809], ["O", 0.6857, 0.5039, 0.7214], ["O", 0.9328, 0.7912, 0.5799], ["O", 0.6393, 0.076, 0.671], ["O", 0.5341, 0.7574, 0.7142], ["Mg", 0.2839, 0.3128, 0.838], ["Mg", 0.1852, 0.7658, 0.8114], ["O", 0.7196, 0.7465, 0.7935], ["Hf", 0.7344, 0.7076, 0.7228], ["O", 0.613, 0.5708, 0.8791], ["O", 0.116, 0.5252, 0.6493], ["O", 0.3925, 0.8411, 0.5098], ["O", 0.9336, 0.6463, 0.4756], ["O", 0.8262, 0.9051, 0.7295], ["Hf", 0.3692, 0.9656, 0.8748], ["Mg", 0.4878, 0.4336, 0.7325], ["Mg", 0.4954, 0.2893, 0.9079], ["O", 0.5249, 0.5616, 0.6176], ["Hf", 0.0063, 0.0947, 0.816], ["O", 0.8139, 0.0457, 0.5714], ["Mg", 0.852, 0.3876, 0.7475], ["O", 0.3419, 0.4326, 0.8868], ["O", 0.4071, 0.164, 0.8562], ["Hf", 0.1989, 0.2129, 0.7251], ["N", 0.0278, 0.2227, 0.585], ["Hf", 0.2347, 0.1751, 0.5756], ["O", 0.5348, 0.3834, 0.9729], ["O", 0.8698, 0.0261, 0.8646], ["Hf", 0.6283, 0.7574, 0.9056], ["O", 0.5707, 0.1739, 0.505], ["O", 0.8774, 0.4743, 0.6168], ["Hf", 0.8001, 0.1013, 0.7099], ["Hf", 0.0047, 0.3272, 0.6461], ["Hf", 0.2945, 0.6092, 0.9135], ["N", 0.1627, 0.5363, 0.9675], ["Hf", 0.6814, 0.428, 0.8383], ["O", 0.1225, 0.0367, 0.4758], ["Mg", 0.7623, 0.8591, 0.551], ["O", 0.0527, 0.3695, 0.7237], ["N", 0.3503, 0.9545, 0.9622], ["O", 0.0882, 0.2682, 0.8514], ["O", 0.9975, 0.8616, 0.8087], ["Hf", 0.989, 0.9979, 0.6079], ["O", 0.3947, 0.9176, 0.667], ["Mg", 0.4461, 0.1406, 0.6628], ["Mg", 0.6475, 0.0897, 0.6056], ["Mg", 0.7631, 0.122, 0.9165], ["O", 0.2023, 0.7314, 0.48], ["Mg", 0.2284, 0.8531, 0.6429], ["O", 0.2159, 0.7779, 0.7366], ["O", 0.3327, 0.5314, 0.7048], ["N", 0.4517, 0.6607, 0.967], ["O", 0.9787, 0.029, 0.9463], ["O", 0.8677, 0.4842, 0.8129], ["Mg", 0.0434, 0.4623, 0.8439], ["O", 0.1092, 0.0571, 0.7559], ["N", 0.8399, 0.1582, 0.7788], ["O", 0.6388, 0.8719, 0.4972], ["O", 0.5834, 0.1544, 0.9497], ["N", 0.7342, 0.6949, 0.6509], ["O", 0.6475, 0.5476, 0.4766], ["O", 0.5937, 0.9276, 0.863], ["Mg", 0.5024, 0.2977, 0.5561], ["O", 0.41, 0.7632, 0.887], ["Mg", 0.4929, 0.9948, 0.5341], ["O", 0.0603, 0.3539, 0.4758], ["Hf", 0.7291, 0.9471, 0.8104], ["O", 0.5761, 0.0064, 0.7711], ["O", 0.2256, 0.2543, 0.6545], ["Mg", 0.4744, 0.1766, 0.7876], ["O", 0.6775, 0.3036, 0.5899], ["O", 0.9485, 0.6493, 0.7178], ["O", 0.4469, 0.1279, 0.5913], ["O", 0.3001, 0.3144, 0.7724], ["O", 0.589, 0.8877, 0.5875], ["Hf", 0.1453, 0.568, 0.7283], ["Hf", 0.9356, 0.6711, 0.6361], ["O", 0.3184, 0.1489, 0.5081], ["Mg", 0.8916, 0.6874, 0.8196], ["O", 0.8379, 0.4739, 0.9743], ["Hf", 0.5262, 0.7668, 0.6373], ["O", 0.1568, 0.0031, 0.8766], ["O", 0.315, 0.6995, 0.6102], ["O", 0.5611, 0.3588, 0.7895], ["O", 0.2418, 0.2411, 0.9683], ["N", 0.1831, 0.9711, 0.585], ["O", 0.7429, 0.7219, 0.9753], ["Hf", 0.6805, 0.4442, 0.6461], ["O", 0.9756, 0.1092, 0.6702], ["Mg", 0.839, 0.2411, 0.553], ["Mg", 0.0288, 0.8716, 0.7306], ["O", 0.3783, 0.1058, 0.7266], ["O", 0.7939, 0.2621, 0.4803], ["O", 0.3526, 0.4509, 0.4761]]}, "structure_after_r2scan": {"lattice_angstrom": [[8.708, 4.354, 0.0], [-4.354, 8.708, 0.0], [0.0, 0.0, 28.965]], "sites_fractional": [["Si", 0.9984, 0.9978, 0.4441], ["Si", 0.272, 0.102, 0.4572], ["Si", 0.2073, 0.4028, 0.4488], ["Si", 0.5002, 0.5024, 0.4496], ["Si", 0.3606, 0.7981, 0.4591], ["Si", 0.7197, 0.9054, 0.4518], ["Si", 0.6384, 0.2099, 0.4563], ["Si", 0.9226, 0.3073, 0.4457], ["Si", 0.7925, 0.5984, 0.4484], ["Si", 0.0773, 0.6923, 0.4474], ["C", 0.2519, 0.2486, 0.4145], ["C", 0.3443, 0.9531, 0.4193], ["C", 0.4434, 0.6581, 0.4176], ["C", 0.5574, 0.3477, 0.4163], ["C", 0.6571, 0.0548, 0.4165], ["C", 0.7476, 0.7519, 0.4133], ["C", 0.8523, 0.4519, 0.4117], ["C", 0.9543, 0.1525, 0.4102], ["C", 0.0458, 0.8453, 0.4103], ["C", 0.1472, 0.5488, 0.4123], ["Si", 0.1047, 0.2009, 0.3744], ["Si", 0.2004, 0.9, 0.376], ["Si", 0.299, 0.6021, 0.3763], ["Si", 0.4041, 0.2967, 0.3774], ["Si", 0.4995, 0.0014, 0.3794], ["Si", 0.5953, 0.7038, 0.3771], ["Si", 0.7011, 0.3995, 0.3755], ["Si", 0.8008, 0.1016, 0.3749], ["Si", 0.8963, 0.7985, 0.3741], ["Si", 0.0004, 0.5003, 0.3741], ["C", 0.15, 0.05, 0.3382], ["C", 0.45, 0.15, 0.3382], ["C", 0.35, 0.45, 0.3382], ["C", 0.65, 0.55, 0.3382], ["C", 0.55, 0.85, 0.3382], ["C", 0.85, 0.95, 0.3382], ["C", 0.75, 0.25, 0.3382], ["C", 0.05, 0.35, 0.3382], ["C", 0.95, 0.65, 0.3382], ["C", 0.25, 0.75, 0.3382], ["Si", 0.0, 0.0, 0.3006], ["Si", 0.3, 0.1, 0.3006], ["Si", 0.2, 0.4, 0.3006], ["Si", 0.5, 0.5, 0.3006], ["Si", 0.4, 0.8, 0.3006], ["Si", 0.7, 0.9, 0.3006], ["Si", 0.6, 0.2, 0.3006], ["Si", 0.9, 0.3, 0.3006], ["Si", 0.8, 0.6, 0.3006], ["Si", 0.1, 0.7, 0.3006], ["C", 0.25, 0.25, 0.2631], ["C", 0.35, 0.95, 0.2631], ["C", 0.45, 0.65, 0.2631], ["C", 0.55, 0.35, 0.2631], ["C", 0.65, 0.05, 0.2631], ["C", 0.75, 0.75, 0.2631], ["C", 0.85, 0.45, 0.2631], ["C", 0.95, 0.15, 0.2631], ["C", 0.05, 0.85, 0.2631], ["C", 0.15, 0.55, 0.2631], ["Si", 0.1, 0.2, 0.2255], ["Si", 0.2, 0.9, 0.2255], ["Si", 0.3, 0.6, 0.2255], ["Si", 0.4, 0.3, 0.2255], ["Si", 0.5, 1.0, 0.2255], ["Si", 0.6, 0.7, 0.2255], ["Si", 0.7, 0.4, 0.2255], ["Si", 0.8, 0.1, 0.2255], ["Si", 0.9, 0.8, 0.2255], ["Si", 1.0, 0.5, 0.2255], ["C", 0.15, 0.05, 0.1879], ["C", 0.45, 0.15, 0.1879], ["C", 0.35, 0.45, 0.1879], ["C", 0.65, 0.55, 0.1879], ["C", 0.55, 0.85, 0.1879], ["C", 0.85, 0.95, 0.1879], ["C", 0.75, 0.25, 0.1879], ["C", 0.05, 0.35, 0.1879], ["C", 0.95, 0.65, 0.1879], ["C", 0.25, 0.75, 0.1879], ["Si", 0.0, 0.0, 0.1503], ["Si", 0.3, 0.1, 0.1503], ["Si", 0.2, 0.4, 0.1503], ["Si", 0.5, 0.5, 0.1503], ["Si", 0.4, 0.8, 0.1503], ["Si", 0.7, 0.9, 0.1503], ["Si", 0.6, 0.2, 0.1503], ["Si", 0.9, 0.3, 0.1503], ["Si", 0.8, 0.6, 0.1503], ["Si", 0.1, 0.7, 0.1503], ["C", 0.25, 0.25, 0.1127], ["C", 0.35, 0.95, 0.1127], ["C", 0.45, 0.65, 0.1127], ["C", 0.55, 0.35, 0.1127], ["C", 0.65, 0.05, 0.1127], ["C", 0.75, 0.75, 0.1127], ["C", 0.85, 0.45, 0.1127], ["C", 0.95, 0.15, 0.1127], ["C", 0.05, 0.85, 0.1127], ["C", 0.15, 0.55, 0.1127], ["Si", 0.0984, 0.1956, 0.073], ["Si", 0.2012, 0.8967, 0.0747], ["Si", 0.2992, 0.601, 0.0754], ["Si", 0.3983, 0.3005, 0.0756], ["Si", 0.5015, 0.0034, 0.0737], ["Si", 0.5985, 0.7056, 0.076], ["Si", 0.6982, 0.4, 0.0762], ["Si", 0.8005, 0.0992, 0.0726], ["Si", 0.9029, 0.7979, 0.0754], ["Si", 0.0012, 0.4951, 0.0757], ["C", 0.1512, 0.0431, 0.0355], ["C", 0.4463, 0.1547, 0.0363], ["C", 0.3471, 0.4488, 0.0391], ["C", 0.6462, 0.5531, 0.0418], ["C", 0.5546, 0.8558, 0.0354], ["C", 0.8559, 0.9451, 0.0345], ["C", 0.7451, 0.2533, 0.0355], ["C", 0.0465, 0.3463, 0.035], ["C", 0.9533, 0.6445, 0.0402], ["C", 0.2521, 0.7485, 0.0377], ["Si", 0.0178, 0.9589, 0.9969], ["Si", 0.3022, 0.0908, 0.9975], ["Si", 0.2021, 0.3968, 0.9997], ["Si", 0.4939, 0.5187, 0.0048], ["Si", 0.3991, 0.8105, 0.998], ["Si", 0.7128, 0.88, 0.9976], ["Si", 0.5858, 0.2267, 0.9993], ["Si", 0.8862, 0.3208, 0.9967], ["Si", 0.7986, 0.5968, 0.0076], ["Si", 0.1065, 0.676, 0.0001], ["Hf", 0.4323, 0.9292, 0.7398], ["O", 0.053, 0.865, 0.6597], ["O", 0.3445, 0.3942, 0.5761], ["O", 0.8693, 0.9524, 0.4753], ["O", 0.1249, 0.6121, 0.7939], ["Hf", 0.3534, 0.4927, 0.6359], ["Hf", 0.033, 0.876, 0.8992], ["N", 0.0516, 0.8067, 0.9681], ["O", 0.7157, 0.9378, 0.9454], ["O", 0.8724, 0.758, 0.8782], ["O", 0.8334, 0.325, 0.6811], ["O", 0.5199, 0.3656, 0.6657], ["Mg", 0.0746, 0.2015, 0.922], ["O", 0.1852, 0.7415, 0.8779], ["O", 0.8974, 0.2446, 0.9487], ["O", 0.6958, 0.2743, 0.8743], ["Mg", 0.2511, 0.8065, 0.5553], ["O", 0.3652, 0.9113, 0.8087], ["O", 0.7047, 0.5214, 0.7201], ["O", 0.9539, 0.8095, 0.5779], ["O", 0.6564, 0.0969, 0.6713], ["O", 0.5495, 0.7761, 0.713], ["Mg", 0.2896, 0.2903, 0.8541], ["Mg", 0.2033, 0.7939, 0.8076], ["O", 0.7519, 0.7518, 0.7921], ["Hf", 0.7522, 0.7257, 0.7212], ["O", 0.6501, 0.5711, 0.8795], ["O", 0.139, 0.547, 0.65], ["O", 0.3959, 0.8474, 0.5107], ["O", 0.9357, 0.6459, 0.476], ["O", 0.8431, 0.9228, 0.7281], ["Hf", 0.3874, 0.9611, 0.8766], ["Mg", 0.5205, 0.4433, 0.7305], ["Mg", 0.5226, 0.2998, 0.9092], ["O", 0.54, 0.5797, 0.6182], ["Hf", 0.0338, 0.1112, 0.8164], ["O", 0.8311, 0.0628, 0.5715], ["Mg", 0.8683, 0.4097, 0.743], ["O", 0.3663, 0.4363, 0.891], ["O", 0.4353, 0.1598, 0.8615], ["Hf", 0.2218, 0.2441, 0.7298], ["N", 0.0483, 0.2375, 0.5854], ["Hf", 0.2538, 0.1904, 0.5752], ["O", 0.5395, 0.3813, 0.9753], ["O", 0.8982, 0.036, 0.8647], ["Hf", 0.6708, 0.7652, 0.9004], ["O", 0.5734, 0.1802, 0.5055], ["O", 0.9024, 0.491, 0.6156], ["Hf", 0.8188, 0.1203, 0.7094], ["Hf", 0.0271, 0.3433, 0.6463], ["Hf", 0.3183, 0.6169, 0.9142], ["N", 0.168, 0.539, 0.9664], ["Hf", 0.7049, 0.4308, 0.8361], ["O", 0.1255, 0.0385, 0.4761], ["Mg", 0.7784, 0.8772, 0.5505], ["O", 0.0675, 0.3937, 0.7237], ["N", 0.3527, 0.9529, 0.9636], ["O", 0.087, 0.2786, 0.8608], ["O", 0.014, 0.8848, 0.8038], ["Hf", 0.0086, 0.0153, 0.6075], ["O", 0.4128, 0.9531, 0.6694], ["Mg", 0.462, 0.1633, 0.664], ["Mg", 0.6638, 0.1075, 0.6056], ["Mg", 0.765, 0.1189, 0.9133], ["O", 0.206, 0.733, 0.4807], ["Mg", 0.247, 0.8753, 0.648], ["O", 0.238, 0.7983, 0.7319], ["O", 0.34, 0.5075, 0.7118], ["N", 0.448, 0.6563, 0.9715], ["O", 0.0115, 0.0341, 0.947], ["O", 0.8864, 0.484, 0.8082], ["Mg", 0.0773, 0.4375, 0.8212], ["O", 0.136, 0.0765, 0.7542], ["N", 0.8625, 0.1711, 0.7791], ["O", 0.6433, 0.8754, 0.4987], ["O", 0.5933, 0.1543, 0.9504], ["N", 0.7502, 0.7103, 0.6485], ["O", 0.6488, 0.5479, 0.4766], ["O", 0.6322, 0.9363, 0.8604], ["Mg", 0.5215, 0.314, 0.5564], ["O", 0.4553, 0.7677, 0.8908], ["Mg", 0.5001, 0.0017, 0.5354], ["O", 0.0613, 0.3543, 0.4756], ["Hf", 0.7678, 0.955, 0.8076], ["O", 0.6046, 0.0165, 0.7707], ["O", 0.2465, 0.2764, 0.6562], ["Mg", 0.5096, 0.1817, 0.7961], ["O", 0.698, 0.324, 0.5877], ["O", 0.9611, 0.6672, 0.7135], ["O", 0.4637, 0.1471, 0.5917], ["O", 0.248, 0.3243, 0.791], ["O", 0.6041, 0.9071, 0.588], ["Hf", 0.16, 0.5956, 0.7246], ["Hf", 0.9529, 0.6892, 0.6343], ["O", 0.3224, 0.1543, 0.5074], ["Mg", 0.9305, 0.6882, 0.8154], ["O", 0.8401, 0.4705, 0.9759], ["Hf", 0.5416, 0.7853, 0.6373], ["O", 0.182, 0.0222, 0.8735], ["O", 0.3339, 0.7207, 0.6157], ["O", 0.565, 0.3725, 0.7907], ["O", 0.2408, 0.2432, 0.9698], ["N", 0.2052, 0.9884, 0.5874], ["O", 0.7449, 0.7211, 0.9747], ["Hf", 0.703, 0.4654, 0.6429], ["O", 0.9939, 0.1258, 0.67], ["Mg", 0.8602, 0.2564, 0.5531], ["Mg", 0.0475, 0.8989, 0.7289], ["O", 0.4077, 0.1511, 0.7334], ["O", 0.796, 0.2643, 0.4802], ["O", 0.3535, 0.4516, 0.4756]]}, "definitions": "The barrier for holes is the channel's valence edge less the insulator's, and that for electrons is the insulator's conduction edge less the channel's. By our own rule, the glass's valence edge passes over one filled level for every 20 anions, which in oxides usually puts it 0.2 to 0.7 eV under the highest, and with nitrogen can put it further. Its conduction edge passes over up to as many empty levels that are spread over fewer than ten atoms.", "run_times": ["r²SCAN and HSE06 on the channel's crystal in our DFT code (8 atoms): 9 s on 16 vCPUs (AMD EPYC).", "melt, quench and vibrations of the glass with PET-MAD, 6 runs (112 atoms): 1,973 to 2,738 s each on 4 vCPUs (AMD EPYC).", "r²SCAN relaxation of the glass in our DFT code, 6 runs (112 atoms): 167 to 360 s each on 16 vCPUs (AMD EPYC, Intel Xeon).", "levels of the glass in our DFT code, once with HSE06 and twice with dielectric-dependent PBE0, 6 runs (112 atoms): 385 to 897 s each on 16 vCPUs (AMD EPYC, Intel Xeon).", "melt and quench of the insulator on the channel with PET-MAD, 10 runs (241 atoms): 989 to 1,797 s each on 16 vCPUs (AMD EPYC, Intel Xeon).", "r²SCAN relaxation of the stack in our DFT code, 10 runs (241 atoms): 132 to 267 s each on 16 vCPUs (AMD EPYC, Intel Xeon)."]}